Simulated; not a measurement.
{"formula": "Ti5WRh4", "space_group": "P4/mmm", "property": "plasma frequency and Fermi velocity", "method": {"name": "r²SCAN", "program": "The DFT code and BoltzTraP2 26.3.1", "known_error": "In our tests on 28 metals, its plasma frequencies missed the measured ones by 13% in the median and were mostly too high, most of all in the magnets Fe and FeSn, at 1.7 and 2.6 times the measured."}, "notes": ["BoltzTraP2 interpolated the bands from 5865 irreducible k-points. The sums over the Fermi surface are at 300 K, without spin–orbit coupling. The plasma frequency is Drude's, unscreened. All electrons are taken to have one mean free path λ, which isn't calculated. Correlations that make electrons heavier are left out."], "values": {"plasma_frequency_eV": 4.16, "rms_fermi_velocity_1e5_m_per_s": 3.53, "resistivity_times_mean_free_path_1e-16_ohm_m2": 10.6, "lowest_plasma_frequency_eV": 2.03, "highest_plasma_frequency_eV": 4.89, "resistivity_times_mean_free_path_along_best_axis_1e-16_ohm_m2": 7.7, "resistivity_times_mean_free_path_along_worst_axis_1e-16_ohm_m2": 41.4}, "structure": {"cell": {"a": 3.131, "c": 15.263}, "sites": [["Ti", "1a", 0, 0, 0], ["Ti", "2g", 0, 0, 0.1978], ["Ti", "2g", 0, 0, 0.4], ["W", "1d", 0.5, 0.5, 0.5], ["Rh", "2h", 0.5, 0.5, 0.0982], ["Rh", "2h", 0.5, 0.5, 0.2925]], "relaxed_in": "r²SCAN", "starting_structure": "a calculated one from the Alexandria database"}, "ground_state": {"method": "r²SCAN", "program": "dft", "energy_above_hull_meV_per_atom": 31, "magnetic_order": "none"}, "notes_on_the_results": {"notes": ["The plasma frequency is 4.89 eV in the ab plane and 2.03 along c, with a root mean square of 4.16. On their own k-mesh, these sums have 0.80 states per eV and atom at the Fermi level.", "The resistivity times λ is 7.70 × 10⁻¹⁶ Ω m² in the ab plane and 41.4 along c, with a harmonic mean of 10.6."]}, "run_times": {"this_property": ["r²SCAN single point with band energies (10 atoms, 324 k-points, bands at 63 k-points): 17 s on 4 vCPUs (AMD EPYC).", "r²SCAN single point with band energies, 17 runs (10 atoms, 324 k-points): from 11 s (bands at 144 k-points) to 25 s (bands at 977 k-points) on 16 vCPUs (AMD EPYC), summing to 5.3 min.", "BoltzTraP2, band interpolation and Boltzmann transport, 5 runs (10 atoms): from 3 s (11 bands, 144 irreducible k-points) to 51 s (11 bands, 2,240 irreducible k-points) on 4 vCPUs (AMD EPYC), summing to 72 s.", "BoltzTraP2, band interpolation and Boltzmann transport (10 atoms, 11 bands, 5,865 irreducible k-points): 2.4 min on 32 vCPUs (AMD EPYC).", "Together these used 2.8 vCPU-hours."]}}